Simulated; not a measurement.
{"property": "adsorption energy", "adsorbate": "C2H6", "adsorbate_name": "ethane", "adsorbate_formula": "C2H6", "surface": "bare C54-TiSi₂(001)", "series": ["Adsorption of ethyl compounds, EtX, on bare C54-TiSi₂(001), changing the head group X", "Adsorption of the C2 hydrocarbons on bare C54-TiSi₂(001), changing the order of the C–C bond", "Adsorption of C2H6 on bare silicides and aluminides, changing the compound"], "definition": "The energy of the slab with one adsorbate, less those of the relaxed clean slab and the free adsorbate, so that a negative one means binding. It has no zero-point, thermal or spin–orbit term.", "method": "Plane-wave PAW DFT, with a dipole correction and Gaussian smearing of 0.2 eV, extrapolated to none. r²SCAN+rVV10 relaxed the slabs at a cutoff of 570 eV with a shifted 2×2 mesh, and their energies are single points with a Γ-centred 3×3 mesh. rev-vdW-DF2, vdW-DF2, optB88-vdW and RPBE each relaxed the lowest structure and its references again, with no search of its own (so a looser form may be lower in it) and with the slab scaled to its own lattice, at 510 eV (570 for vdW-DF2 and optB88-vdW). The free adsorbate is in a box, at Γ with 0.01 eV of smearing. The DFT code's cutoffs are the middle of a smooth edge, and its single points have its search for lower electronic states. The slab's runs have no spin.", "slab": "The slab was cut from the bulk crystal, with 4 atomic layers. The lowest 2 are held at the bulk's places. Its cell has 32 Ti and 64 Si, and one adsorbate on one side, which is 0.64 per nm².", "search": "The learned potential PET-MAD with D3 and another learned potential proposed poses from 240 starts and 48 further moves. DFT took a few steps in 9 trials, and went on to relax 4. The search was for the whole molecule, and didn't look for its reactions, whose products may lie much lower. Starts were put in contact, so a barrier may lie between the gas and a structure here.", "known_errors": "This sort of face wasn't checked against measurements. On others r²SCAN+rVV10 mostly bound small adsorbates too strongly, with mean errors of 23% for atoms, radicals and CO on bare metals, 31% for other molecules there and 41% on bare conducting compounds. Against the RPA on its own structures, on Cu, Ru, Mo and TiN, r²SCAN+rVV10 bound molecules more strongly by 0.42 eV on average (44%, in 38 cases), and atoms and radicals by 0.45 eV (12%, in 17). rev-vdW-DF2 did so by 21% and 13%. In 70 random cases, two searches that were at least as thorough as this one differed by over 0.05 eV in five (by up to 1.2 eV, or about 50%), and in a sixth only one of them found a minimum with the molecule whole. So a lower structure is missed in a few per cent or more. In 25 cases, 1.3 to 2 times the area moved the energy by 0.02 eV on average (1%), and 0.19 at most. On ten metallic faces two more held layers moved CO's and O's energies by 0.06 eV on average (2%), and by 0.13 at most.", "notes": ["This four-layer slab takes a slight (2×1) distortion, which is calculated and not a measured one.", "The energies here count from a higher, metastable form."], "adsorption_energy_eV": {"r²SCAN+rVV10": -0.43, "rev-vdW-DF2": -0.4, "vdW-DF2": null, "optB88-vdW": null, "RPBE": -0.02}, "why_null": {"vdW-DF2": "The slab doesn't keep its form in that functional, where atoms of the clean one moved by up to 1.0 Å.", "optB88-vdW": "The slab doesn't keep its form in that functional, where atoms of the clean one moved by up to 1.2 Å."}, "agreement": "The 3 functionals agree on the sign. They span 0.41 eV, or 95% of r²SCAN+rVV10's value.", "in_r²SCAN+rVV10": {"geometry": {"about": "A bond here is a distance within 0.4 Å of the sum of two covalent radii, or 0.3 Å with H.", "binding": "1 of its C is bonded to 1 Ti of the surface.", "bonds_to_the_surface": {"adsorbate C (which had bonds to 1 C and 3 H) to surface Ti": {"ang": [2.74], "bond_index_ICOBI": [0.09]}}, "height_of_its_lowest_C_over_the_outermost_Si_and_Ti_ang": 2.79, "its_most_changed_bonds_free_and_adsorbed_ang": {"C–H": [[1.091, 1.105], [1.091, 1.103], [1.091, 1.092], [1.091, 1.09]], "C–C": [[1.522, 1.52]]}, "largest_move_in_the_slab_but_for_H_ang": {"Ti": 0.08}, "shortest_distance_to_its_periodic_images_ang": 9.72}, "parts_of_the_energy_eV": {"straining_the_slab": 0.03, "straining_the_adsorbate": 0.02, "joining_the_two_in_those_shapes": -0.48}, "rVV10's_term_within_the_whole_eV": -0.19, "bader_charges_e": {"net_on_the_adsorbate's_atoms": -0.05, "at_its_closest_bonds_before_and_after": {"adsorbate C (which had bonds to 1 C and 3 H)": [0.06, -0.02], "surface Ti": [1.23, 1.27]}}, "dipole_of_the_free_adsorbate_debye": 0.0, "work_function_clean_and_covered_eV": [3.84, 3.59], "d_band_centre_of_the_clean_site_from_the_fermi_level_eV": {"Ti": 0.96}, "structure": {"about": "In Å, from the slab's nearest atom, with z along the outward normal.", "cell_ang": [[12.547, 0.0, 0.0], [-1.763, 12.492, 0.0], [0.0, 0.0, 27.0]], "adsorbate": ["C 0.13 0.01 2.73", "C 1.35 0.44 3.54", "H 0.37 -0.88 2.13", "H -0.23 0.85 2.11", "H -0.72 -0.28 3.35", "H 2.17 0.72 2.89", "H 1.69 -0.36 4.19", "H 1.11 1.30 4.17"], "nearest_atoms_of_the_slab": ["Ti 0.00 0.00 0.00", "Si -0.86 2.46 -0.10", "Si 0.86 -2.71 0.00", "Si 2.71 -0.70 -0.09", "Si 1.67 2.36 -0.09", "Si -1.90 -1.94 -0.02", "Si -2.77 0.45 -0.02", "Ti 4.34 1.66 -0.09", "Si 0.42 -1.31 -2.15", "Si -0.52 1.30 -2.20"]}}, "as_the_other_functionals_relaxed_it": {"rev-vdW-DF2": {"lattice_longer_by_percent": 0.6, "bond_from_its_C_to_Ti_ang": 2.75}, "RPBE": {"lattice_longer_by_percent": 1.3, "binding": "No atom of it is within bonding distance of the surface, and it has no ordinary hydrogen bond.", "distance_from_its_H_to_Ti_ang": 4.33}}, "orbital_levels_from_the_vacuum_eV": {"about": "An empty level within 1.2 eV of the vacuum is left out.", "r²SCAN+rVV10": {"free_adsorbate": {"highest_filled": -8.42}}}, "runs_below": "They are those on the slab with its adsorbate, and any that ran out of memory. The references' had like inputs, and are left out with their warnings. The first steps were stopped after six on purpose, which the DFT code can call a failure.", "run_times": ["relaxations with a learned potential, and not DFT (104 atoms): 12 s on one shared H100.", "search for poses with the learned potential PET-MAD-S 1.6.0 and D3 (104 atoms): 989 s on 16 vCPUs (Intel Xeon).", "r²SCAN+rVV10 first steps from several poses in the DFT code, 3 runs (104 atoms): 868 to 2,377 s each on 8 vCPUs (Intel Xeon).", "r²SCAN+rVV10 relaxation, 4 runs (104 atoms): 80 to 1,423 s each on 8 vCPUs (AMD EPYC, Intel Xeon).", "r²SCAN+rVV10 single point, 2 runs (104 atoms): 493 to 1,015 s each on 16 vCPUs (Intel Xeon).", "rev-vdW-DF2 relaxation (104 atoms): 525 s on 8 vCPUs (Intel Xeon).", "rev-vdW-DF2 single point (104 atoms): 62 s on 16 vCPUs (AMD EPYC).", "vdW-DF2 relaxation (104 atoms): 1,543 s on 8 vCPUs (Intel Xeon).", "vdW-DF2 single point (104 atoms): 66 s on 16 vCPUs (AMD EPYC).", "optB88-vdW relaxation (104 atoms): 1,214 s on 8 vCPUs (AMD EPYC).", "optB88-vdW single point (104 atoms): 58 s on 16 vCPUs (AMD EPYC).", "RPBE relaxation (104 atoms): 529 s on 8 vCPUs (AMD EPYC).", "RPBE single point (104 atoms): 66 s on 16 vCPUs (AMD EPYC)."]}